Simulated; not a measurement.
{"formula": "Ag3SbTe4", "space_group": "Pmn2_1", "property": "plasma frequency and Fermi velocity", "method": {"name": "r²SCAN+rVV10", "program": "The DFT code and BoltzTraP2 26.3.1", "known_error": "In our tests on 28 metals, its plasma frequencies missed the measured ones by 13% in the median and were mostly too high, most of all in the magnets Fe and FeSn, at 1.7 and 2.6 times the measured."}, "notes": ["BoltzTraP2 interpolated the bands from 3419 irreducible k-points. The sums over the Fermi surface are at 300 K, without spin–orbit coupling. The plasma frequency is Drude's, unscreened. All electrons are taken to have one mean free path λ, which isn't calculated. Correlations that make electrons heavier are left out.", "The remaining notes are on the crystal's structure and ground state.", "r²SCAN+rVV10 puts Cu's and Ag's filled d levels too high, so such a compound's gap is typically 0.6 to 1.1 eV too narrow, and can close."], "caution": "Some of these results are doubtful; see the notes after them.", "values": {"plasma_frequency_eV": 0.29, "rms_fermi_velocity_1e5_m_per_s": 2.19, "resistivity_times_mean_free_path_1e-16_ohm_m2": null, "lowest_plasma_frequency_eV": 0.24, "highest_plasma_frequency_eV": 0.38, "resistivity_times_mean_free_path_along_best_axis_1e-16_ohm_m2": 848, "resistivity_times_mean_free_path_along_worst_axis_1e-16_ohm_m2": null}, "structure": {"cell": {"a": 8.965, "b": 7.778, "c": 7.442}, "sites": [["Ag", "2a", 0, 0.1513, 0], ["Ag", "4b", 0.2416, 0.3201, 0.47], ["Sb", "2a", 0, 0.8327, 0.4846], ["Te", "2a", 0, 0.1611, 0.6236], ["Te", "2a", 0, 0.814, 0.1122], ["Te", "4b", 0.249, 0.343, 0.1025]], "relaxed_in": "r²SCAN+rVV10", "starting_structure": "a calculated one from the Alexandria database"}, "ground_state": {"method": "r²SCAN+rVV10", "program": "dft", "energy_above_hull_meV_per_atom": 83, "magnetic_order": "none"}, "notes_on_the_results": {"notes": ["The plasma frequency is 0.38 eV along a, 0.24 along b and 0.24 along c, with a root mean square of 0.29. On their own k-mesh, these sums have 0.022 states per eV and atom at the Fermi level.", "The resistivity times λ is 848 × 10⁻¹⁶ Ω m² along a, 1900 along b and 2000 along c, with a harmonic mean of 1400. A product of over 999 isn't given as a value, since it is only rough, and the k-mesh's noise can make it far too low.", "In this method it has few carriers, whose number rests on a slight overlap of the bands, so these figures are only rough.", "The remaining notes are on the crystal's structure and ground state.", "Another structure of this formula, one from Alexandria in space group C2/m, lies 60 meV per atom below the crystal.", "Spin–orbit coupling takes the ground state's density of states at the Fermi level from 0.03 to 0.05 per eV per atom."]}, "run_times": {"this_property": ["r²SCAN+rVV10 single point with band energies, 16 runs (16 atoms, 54 k-points): from 28 s (bands at 36 k-points) to 3.6 min (bands at 684 k-points) on 16 vCPUs, summing to 38 min.", "BoltzTraP2, band interpolation and Boltzmann transport, 5 runs (16 atoms, 6 bands): from 2 s (36 irreducible k-points) to 8 s (1,287 irreducible k-points) on 4 vCPUs (Intel Xeon), summing to 17 s.", "BoltzTraP2, band interpolation and Boltzmann transport (16 atoms, 6 bands, 3,419 irreducible k-points): 32 s on 32 vCPUs (AMD EPYC).", "Together these used 11 vCPU-hours."]}}